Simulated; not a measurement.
{"formula": "KNaS", "space_group": "Pnma", "property": "point defect", "of": {"defect": "interstitial H"}, "method": {"name": "HSE06 supercell at one k-point, with the atoms held where r²SCAN left them after a search in PBEsol, and corrected for its size", "program": "VASP 6.6.1, with our DFT code for the band gap and the permittivities, and pydefect 0.10.1 for the correction"}, "notes": ["Charges from +1 to −1 were calculated, in a supercell of 48 atoms whose images lie 11.4 Å apart. There, at one mean-value k-point, away from Γ, VASP relaxed ten defect structures with PBEsol, and then, with r²SCAN, the best at each charge that the defect held. A relaxation stops, often at its first step in the second functional, once it is predicted to gain under 4 meV more in the first or 8 meV in the second, and that gain is counted. One that runs out of steps may have up to 50 meV left. The size correction (after Kumagai and Oba) uses a static permittivity of 7.4 to 8.1 by axis.", "Only its likeliest places were calculated, so a lower one may have been missed. Only the nearest neighbours are listed, so longer bonds may be left out.", "The remaining notes are on the crystal's structure and ground state.", "The gap in r²SCAN is typically 20 to 30% too narrow, by our tests."], "caution": "Some of these results are doubtful; see the notes after them.", "structure": {"cell": {"a": 7.783, "b": 4.632, "c": 8.297}, "sites": [["K", "4c", 0.0121, 0.25, 0.1845], ["Na", "4c", 0.146, 0.25, 0.5757], ["S", "4c", 0.282, 0.25, 0.8953]], "relaxed_in": "r²SCAN", "starting_structure": "a calculated one from the Materials Project"}, "values": {"host_band_gap_eV": 3.62, "stable_charges": null, "transition_levels": [{"charges": "+1/-1", "above_valence_band_eV": null, "below_conduction_band_eV": null}]}, "ground_state": {"method": "r²SCAN", "program": "our DFT code", "energy_above_hull_meV_per_atom": 0, "magnetic_order": "none"}, "notes_on_the_results": {"notes": ["VASP then ran HSE06 on three of the defect's structures and on the perfect cell, with the atoms held. Those are the states that were stable in r²SCAN or might become so, and the hybrid hasn't tested any other charge. The valence-band top is the perfect cell's highest level, moved by r²SCAN's step from its k-point to the true top, and the gap of 3.6 eV is HSE06's by our DFT code.", "As the Fermi level rises through the gap, the defect's charge seems to go from +1 to −1. (+1/−1) isn't settled: at a charge of 0, the study in r²SCAN, with self-interaction taken out, traps its electron, and the hybrid binds it less than that study does, and by under 0.6 eV if at all, on a structure from that study. Whatever that state's energy, the charges +1 and −1 cross 2.53 eV above the valence-band top and 1.08 eV below the conduction-band bottom, so the donor level is at least that deep. The charge of −1 may not be stable at all, since the state at a charge of 0 may lie lower.", "Counting from the valence-band top, the study from r²SCAN's energies, in the same gap, has (+1/0) at 2.01 eV; (0/−1) unsettled at 2.93 eV. That study's energy at a charge of 0 isn't plain r²SCAN's, whose self-interaction tends to spread a carrier. The trapped electron's energy is taken from its orbital, as calculated in the same structure without that carrier.", "At a charge of +1, it has 1 S at 1.37 Å. At a charge of −1, it has 1 Na at 2.04 Å and 3 K at 2.38 to 2.42 Å.", "With self-interaction taken out, the study in r²SCAN traps an electron 1.60 eV from the conduction-band bottom, at a charge of 0. Methods can differ by half an eV or more on such a carrier, even on one structure.", "These further numbers aren't settled. A state at a charge of 0 isn't counted, since a carrier is bound less than in r²SCAN with its self-interaction taken out. If it is counted, then by HSE06's own states, at +1, 0 and −1, the metastable (+1/0) lies 0.56 eV below the conduction-band bottom.", "HSE06 often makes so wide a gap too narrow, by a few tenths of an eV or, in the widest, by over 2 eV, so levels may lie further from one edge or both than is given, and one just inside the true gap may be missed."], "on_the_method": {"known_error": "This sort of defect wasn't checked systematically, but donors' levels deeper than 0.1 eV were 0.3 eV from measured ones on average, and anion vacancies' 0.5 eV."}}, "run_times": {"this_property": ["Our DFT code, r²SCAN single point (12 atoms, 45 k-points): 6 s on 4 vCPUs (Intel Xeon Platinum 8488C).", "Our DFT code, HSE06 single point (12 atoms, 16 k-points): 25 s on 16 vCPUs (Intel Xeon).", "Our DFT code, r²SCAN single point with band energies (12 atoms, 72 k-points, bands at 4 k-points): 12 s on 4 vCPUs (Intel Xeon).", "Our DFT code, r²SCAN DFPT Γ-point phonons, permittivity and Born charges with their ground state (12 atoms, 45 k-points, further k-points of its own for the field's response): 42 s on 4 vCPUs (AMD EPYC 9R45).", "pydefect, finite-size charge corrections, 16 runs: 2 to 4 s each on 4 vCPUs, summing to 40 s.", "Its runs, timed or not, include those on the perfect crystal, and the semilocal search for the defect's structures."]}}